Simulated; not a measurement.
{"material": "amorphous Si₀.₅Sm₀.₅O₁.₂₇N₀.₃₂ on Si₃Ge", "family": "amorphous insulators on silicon, germanium and other cubic channels", "design": {"channel": "Si3Ge", "host": "Si", "guest": "Sm", "share": 0.5, "nitrogen": 0.2}, "what": "one periodic stack of amorphous Si₀.₅Sm₀.₅O₁.₂₇N₀.₃₂ and Si₃Ge(001), with two interfaces", "formula": "Sm24Ge24N18O73Si88", "method": "A stack is periodic, with two abrupt interfaces on Si₃Ge(001), and has no native oxide, interlayer, hydrogen or fixed charge. The insulator has just enough extra anions to take the electrons of the faces' cut bonds. The channel is an unstrained, ordered cell of eight atoms, and not a random alloy. The insulator was melted and quenched between the faces by the learned potential PET-MAD, with every mass set to 25 u, under restraints that keep the channel whole, its back bonds free of anions, the anions apart and the film unpolarised. Then r²SCAN relaxed it for up to about eight steps at one k-point, with the channel's inner planes held, and lined up the two sides by the potentials at their atoms. The insulator's edges are medians over 6 cells of the glass alone, which PET-MAD quenched and r²SCAN relaxed. They are from PBE0 with 1/ε∞ of exact exchange, in one snapshot of PET-MAD's zero-point and 300 K vibrations. The channel's edges are HSE06's at r²SCAN's lattice, with the valence edge raised as spin–orbit coupling raises r²SCAN's. The code is our DFT code, but for the channel's lattice and spin–orbit shift and the glass's ε∞, which are VASP's.", "check_against_measurements": {"summary": "This method failed its check, against internal photoemission from one group on 12 channels and photoemission from seven groups on silicon. Between channels, a change in the insulator's conduction edge over the channel's valence edge was 0.68 eV off (root mean square), where 0.5 was allowed and predicting no change gives 0.70. A change of insulator was 0.69 eV off for electrons, against 0.64, and 0.87 for holes, against 0.92. Without silica, both were about twice as far off as predicting no change. Against internal photoemission, the conduction edges of insulators other than silica lay 0.5 eV too low on silicon, on average, and 0.5 eV too high on germanium. Barriers for holes were 0.7 eV too high on average, and Al₂O₃'s and HfO₂'s on silicon 0.9 to 2.3 eV too high. Nine of the alloy channels weren't compared, SiGe among them. The channel's gap, which the barrier for electrons subtracts, is unchecked, as are the density, the permittivity and the bonds.", "properties": {}}, "known_limit": "Where our DFT code holds a lanthanide's 4f shell in the core, it uses pslibrary's PAW files with an added f projector. That projector was set by agreement with VASP, so a repeat in VASP isn't wholly independent.", "caveats": ["The potential feels no long-range field, and it sets where the ions near the interface end up, and so the interface's dipole. Melting eight pairs again in r²SCAN moved their mean barriers by up to 0.7 eV, and the standard errors leave that out.", "A stack has a gap if r²SCAN gives it over 0.3 eV at its one k-point. The others are averaged in, and the mean is unsound if they are the majority.", "The learned potential treated Sm as Y. DFT has Sm with its 4f shell in the core, so the edges leave out any 4f levels.", "By our own rule, a cell is partly crystallised if its cations' strongest Bragg peak is over half a perfect crystal's. Glassy ones have 0.15 to 0.4 of it, and some lie between.", "The hybrid's gaps of these glasses can miss those of real films by about 2 eV either way. Silica's is 9.9 eV against a measured 8.9 (Afanas'ev and Stesmans, 2000)."], "against_photoemission": "This very pair wasn't compared. In the check's Si₀.₅₇Hf₀.₄₃O₁.₂₆N₀.₄₉ on Si, the insulator's conduction edge over the channel's valence edge is 0.38 eV above one group's measured value, and the barrier for holes is 0.60 eV above one group's measured value. Nitrogen moves the valence edge, and this design may miss by another amount.", "this_stack": {"electron_barrier_ev": 2.768, "hole_barrier_ev": 1.75, "r2scan_gap_at_one_k_point_ev": 0.041}, "mean_of_all_stacks": {"electron_barrier_ev": 2.366, "hole_barrier_ev": 2.153, "percent_with_a_gap": 50.0}, "partly_crystallised": false, "strongest_bragg_peak_of_the_cations": 0.192, "mean_atom_of_the_channel_faces": {"bonds_to_insulator_anions": 1.938, "bonds_to_insulator_cations": 0.0, "bonds_along_the_face": 0.0, "share_with_under_four_bonds": 0.062}, "largest_force_left_ev_angstrom": 0.118, "quench_ps": 13.8, "structure_from_learned_potential": {"lattice_angstrom": [[10.99, 0.0, 0.0], [0.0, 10.99, 0.0], [0.0, 0.0, 31.705]], "sites_fractional": [["Si", 0.971, 0.995, 0.4334], ["Si", 0.2743, 0.2647, 0.4294], ["Si", 0.9638, 0.4975, 0.4421], ["Si", 0.2637, 0.8064, 0.447], ["Si", 0.4811, 0.0024, 0.4414], ["Si", 0.7763, 0.2864, 0.4405], ["Si", 0.4687, 0.4808, 0.4334], ["Si", 0.7819, 0.7868, 0.4341], ["Ge", 0.1127, 0.3817, 0.3973], ["Si", 0.3849, 0.1284, 0.3885], ["Ge", 0.1199, 0.8815, 0.3942], ["Si", 0.363, 0.6413, 0.3996], ["Ge", 0.6239, 0.3781, 0.3929], ["Si", 0.872, 0.1419, 0.3922], ["Ge", 0.6206, 0.8837, 0.3964], ["Si", 0.8784, 0.6345, 0.3909], ["Si", 0.0028, 0.2536, 0.348], ["Ge", 0.2512, 0.0018, 0.3474], ["Si", 0.005, 0.7507, 0.3473], ["Ge", 0.2465, 0.5066, 0.3512], ["Si", 0.5063, 0.2525, 0.3461], ["Ge", 0.7485, 0.0066, 0.3489], ["Si", 0.4978, 0.7509, 0.3512], ["Ge", 0.7514, 0.5058, 0.3477], ["Si", 0.1236, 0.1264, 0.3033], ["Si", 0.3764, 0.3736, 0.3033], ["Si", 0.1236, 0.6264, 0.3033], ["Si", 0.3764, 0.8736, 0.3033], ["Si", 0.6236, 0.1264, 0.3033], ["Si", 0.8764, 0.3736, 0.3033], ["Si", 0.6236, 0.6264, 0.3033], ["Si", 0.8764, 0.8736, 0.3033], ["Si", 0.9986, 0.0014, 0.2609], ["Si", 0.2514, 0.2486, 0.2609], ["Si", 0.9986, 0.5014, 0.2609], ["Si", 0.2514, 0.7486, 0.2609], ["Si", 0.4986, 0.0014, 0.2609], ["Si", 0.7514, 0.2486, 0.2609], ["Si", 0.4986, 0.5014, 0.2609], ["Si", 0.7514, 0.7486, 0.2609], ["Ge", 0.1236, 0.3736, 0.2176], ["Si", 0.3764, 0.1264, 0.2176], ["Ge", 0.1236, 0.8736, 0.2176], ["Si", 0.3764, 0.6264, 0.2176], ["Ge", 0.6236, 0.3736, 0.2176], ["Si", 0.8764, 0.1264, 0.2176], ["Ge", 0.6236, 0.8736, 0.2176], ["Si", 0.8764, 0.6264, 0.2176], ["Si", 0.9986, 0.2486, 0.1733], ["Ge", 0.2514, 0.0014, 0.1733], ["Si", 0.9986, 0.7486, 0.1733], ["Ge", 0.2514, 0.5014, 0.1733], ["Si", 0.4986, 0.2486, 0.1733], ["Ge", 0.7514, 0.0014, 0.1733], ["Si", 0.4986, 0.7486, 0.1733], ["Ge", 0.7514, 0.5014, 0.1733], ["Si", 0.1236, 0.1264, 0.13], ["Si", 0.3764, 0.3736, 0.13], ["Si", 0.1236, 0.6264, 0.13], ["Si", 0.3764, 0.8736, 0.13], ["Si", 0.6236, 0.1264, 0.13], ["Si", 0.8764, 0.3736, 0.13], ["Si", 0.6236, 0.6264, 0.13], ["Si", 0.8764, 0.8736, 0.13], ["Si", 0.001, 0.998, 0.0877], ["Si", 0.2471, 0.2544, 0.0894], ["Si", 0.9993, 0.5027, 0.0867], ["Si", 0.254, 0.7444, 0.0858], ["Si", 0.5034, 0.997, 0.0903], ["Si", 0.7526, 0.2492, 0.0861], ["Si", 0.5016, 0.4981, 0.0849], ["Si", 0.7546, 0.7489, 0.0886], ["Ge", 0.1289, 0.3813, 0.0435], ["Si", 0.3757, 0.1235, 0.0532], ["Ge", 0.1201, 0.8639, 0.0439], ["Si", 0.3883, 0.6347, 0.0398], ["Ge", 0.6216, 0.3621, 0.0392], ["Si", 0.878, 0.1224, 0.0447], ["Ge", 0.641, 0.8882, 0.0478], ["Si", 0.8803, 0.6324, 0.0439], ["Si", 0.026, 0.2258, 0.0046], ["Ge", 0.2317, 0.0236, 0.0083], ["Si", 0.9802, 0.7694, 0.9958], ["Ge", 0.2967, 0.4675, 0.9979], ["Si", 0.4771, 0.2306, 0.0014], ["Ge", 0.7677, 0.995, 0.9944], ["Si", 0.5331, 0.7612, 0.002], ["Ge", 0.725, 0.5332, 0.0023], ["O", 0.2077, 0.5131, 0.7583], ["N", 0.2944, 0.0965, 0.6304], ["O", 0.6373, 0.0833, 0.5786], ["O", 0.0235, 0.1736, 0.6229], ["Si", 0.15, 0.3853, 0.7773], ["O", 0.6291, 0.5132, 0.6475], ["Sm", 0.6777, 0.5672, 0.5157], ["O", 0.9814, 0.2867, 0.9598], ["O", 0.3038, 0.9942, 0.9574], ["O", 0.2552, 0.699, 0.8889], ["O", 0.5411, 0.5063, 0.8177], ["O", 0.9852, 0.6352, 0.6608], ["Si", 0.9684, 0.8235, 0.7922], ["Si", 0.2009, 0.8904, 0.5423], ["N", 0.4041, 0.6562, 0.7656], ["Sm", 0.2753, 0.2091, 0.6867], ["O", 0.8764, 0.108, 0.543], ["Si", 0.4528, 0.7954, 0.7537], ["O", 0.5174, 0.1096, 0.9697], ["N", 0.809, 0.812, 0.7902], ["O", 0.0172, 0.893, 0.836], ["N", 0.742, 0.2651, 0.9305], ["O", 0.2377, 0.4889, 0.9432], ["O", 0.4239, 0.247, 0.5612], ["Si", 0.7386, 0.1847, 0.8039], ["O", 0.8089, 0.0464, 0.64], ["O", 0.3772, 0.901, 0.4538], ["Si", 0.2413, 0.5554, 0.8958], ["N", 0.9727, 0.89, 0.6572], ["O", 0.7211, 0.2112, 0.4821], ["Si", 0.0716, 0.0137, 0.7374], ["Sm", 0.5692, 0.3645, 0.6066], ["O", 0.1211, 0.0893, 0.7782], ["O", 0.0835, 0.254, 0.5226], ["Sm", 0.9572, 0.7446, 0.5086], ["Si", 0.4463, 0.989, 0.9481], ["N", 0.0231, 0.4253, 0.8087], ["N", 0.7927, 0.5629, 0.8132], ["O", 0.2476, 0.0433, 0.8577], ["O", 0.4223, 0.4071, 0.7502], ["O", 0.8775, 0.8713, 0.9933], ["O", 0.0075, 0.6762, 0.8034], ["O", 0.4418, 0.1341, 0.8211], ["O", 0.4984, 0.8569, 0.9632], ["O", 0.1059, 0.2826, 0.8768], ["Si", 0.7689, 0.7385, 0.5794], ["Sm", 0.5212, 0.2813, 0.5033], ["O", 0.998, 0.3747, 0.5862], ["O", 0.8134, 0.8679, 0.5572], ["Sm", 0.899, 0.2867, 0.7378], ["N", 0.1424, 0.1437, 0.9864], ["O", 0.9453, 0.3702, 0.669], ["O", 0.5285, 0.0616, 0.4866], ["O", 0.474, 0.0106, 0.8976], ["Si", 0.3496, 0.4606, 0.6489], ["O", 0.9413, 0.5138, 0.7399], ["Si", 0.7621, 0.4135, 0.9135], ["O", 0.242, 0.3049, 0.8035], ["O", 0.7699, 0.9485, 0.7122], ["O", 0.6174, 0.6496, 0.9861], ["N", 0.7708, 0.7331, 0.6322], ["Sm", 0.5529, 0.9861, 0.6947], ["Sm", 0.2283, 0.2644, 0.9328], ["O", 0.7485, 0.7088, 0.4763], ["O", 0.2035, 0.8108, 0.4956], ["Sm", 0.7327, 0.0168, 0.5139], ["Sm", 0.5663, 0.2938, 0.7184], ["Si", 0.1419, 0.1345, 0.5008], ["Si", 0.7111, 0.1429, 0.6191], ["Si", 0.029, 0.4034, 0.8626], ["O", 0.4753, 0.8895, 0.6401], ["O", 0.0476, 0.0648, 0.4703], ["O", 0.827, 0.7249, 0.7097], ["Si", 0.8985, 0.7552, 0.6623], ["O", 0.6518, 0.3857, 0.5429], ["N", 0.3191, 0.5631, 0.6869], ["N", 0.1948, 0.0471, 0.541], ["O", 0.8881, 0.1919, 0.8018], ["O", 0.9578, 0.0929, 0.7107], ["Si", 0.381, 0.0986, 0.8659], ["N", 0.5961, 0.8112, 0.7342], ["O", 0.6826, 0.3237, 0.8164], ["O", 0.1106, 0.3203, 0.7322], ["N", 0.3771, 0.33, 0.9814], ["O", 0.3051, 0.8633, 0.5773], ["N", 0.8584, 0.4008, 0.4653], ["Si", 0.3527, 0.5373, 0.7392], ["Si", 0.9354, 0.5484, 0.7899], ["Si", 0.8959, 0.2483, 0.919], ["O", 0.023, 0.5857, 0.4773], ["O", 0.7371, 0.3866, 0.7206], ["O", 0.4215, 0.866, 0.7991], ["Sm", 0.4204, 0.3456, 0.8259], ["O", 0.191, 0.0305, 0.7072], ["O", 0.4296, 0.1334, 0.725], ["Sm", 0.272, 0.9093, 0.6563], ["O", 0.848, 0.7358, 0.8723], ["O", 0.4169, 0.5186, 0.6079], ["N", 0.027, 0.8761, 0.7484], ["O", 0.2568, 0.1833, 0.4725], ["Sm", 0.4212, 0.0428, 0.5809], ["O", 0.7878, 0.5046, 0.9527], ["O", 0.8461, 0.6348, 0.553], ["O", 0.5246, 0.499, 0.4803], ["O", 0.6985, 0.093, 0.8401], ["O", 0.6651, 0.4708, 0.8817], ["O", 0.6081, 0.1665, 0.6559], ["N", 0.7853, 0.2751, 0.6101], ["Sm", 0.1039, 0.504, 0.6906], ["Sm", 0.968, 0.9944, 0.5889], ["Sm", 0.0369, 0.7393, 0.8834], ["N", 0.8718, 0.8983, 0.4596], ["Sm", 0.0476, 0.096, 0.8417], ["O", 0.6197, 0.7321, 0.8444], ["Si", 0.7464, 0.8184, 0.7403], ["O", 0.3769, 0.8858, 0.7203], ["O", 0.6923, 0.1672, 0.7556], ["O", 0.434, 0.3427, 0.6637], ["Si", 0.7597, 0.718, 0.8322], ["Sm", 0.8781, 0.3043, 0.5342], ["O", 0.6252, 0.7024, 0.5666], ["N", 0.8976, 0.38, 0.8883], ["O", 0.0671, 0.8414, 0.5582], ["O", 0.3803, 0.3609, 0.4481], ["Si", 0.9347, 0.2975, 0.6237], ["Si", 0.6775, 0.4686, 0.8296], ["Sm", 0.3254, 0.0294, 0.7754], ["Sm", 0.1853, 0.2482, 0.5853], ["Sm", 0.5446, 0.6858, 0.6304], ["Si", 0.8823, 0.9922, 0.6816], ["O", 0.378, 0.2286, 0.8907], ["O", 0.097, 0.5287, 0.8811], ["O", 0.0377, 0.7295, 0.9524], ["O", 0.2185, 0.3839, 0.6415], ["Sm", 0.7994, 0.5265, 0.6798], ["O", 0.3404, 0.4925, 0.8658], ["Sm", 0.696, 0.0853, 0.9046], ["Sm", 0.4367, 0.6771, 0.8363], ["O", 0.9138, 0.1132, 0.8999]]}, "structure_after_r2scan": {"lattice_angstrom": [[10.99, 0.0, 0.0], [0.0, 10.99, 0.0], [0.0, 0.0, 31.705]], "sites_fractional": [["Si", 0.9697, 0.9888, 0.4294], ["Si", 0.2718, 0.2538, 0.426], ["Si", 0.9666, 0.4844, 0.4384], ["Si", 0.2593, 0.7977, 0.4399], ["Si", 0.4786, 0.9927, 0.4379], ["Si", 0.7722, 0.2742, 0.4362], ["Si", 0.4622, 0.4762, 0.4303], ["Si", 0.7842, 0.7774, 0.433], ["Ge", 0.113, 0.3726, 0.3944], ["Si", 0.3854, 0.1212, 0.3856], ["Ge", 0.1177, 0.8779, 0.3899], ["Si", 0.3603, 0.6358, 0.3959], ["Ge", 0.6212, 0.3756, 0.3913], ["Si", 0.8665, 0.1329, 0.3885], ["Ge", 0.6218, 0.876, 0.3948], ["Si", 0.8791, 0.6278, 0.3894], ["Si", 0.9987, 0.2487, 0.3468], ["Ge", 0.2498, 0.9995, 0.3457], ["Si", 0.0013, 0.7471, 0.3459], ["Ge", 0.2446, 0.5012, 0.3494], ["Si", 0.5045, 0.2505, 0.3451], ["Ge", 0.7452, 0.0003, 0.347], ["Si", 0.4967, 0.7481, 0.3499], ["Ge", 0.7502, 0.5031, 0.3471], ["Si", 0.1236, 0.1264, 0.3033], ["Si", 0.3764, 0.3736, 0.3033], ["Si", 0.1236, 0.6264, 0.3033], ["Si", 0.3764, 0.8736, 0.3033], ["Si", 0.6236, 0.1264, 0.3033], ["Si", 0.8764, 0.3736, 0.3033], ["Si", 0.6236, 0.6264, 0.3033], ["Si", 0.8764, 0.8736, 0.3033], ["Si", 0.9986, 0.0014, 0.2609], ["Si", 0.2514, 0.2486, 0.2609], ["Si", 0.9986, 0.5014, 0.2609], ["Si", 0.2514, 0.7486, 0.2609], ["Si", 0.4986, 0.0014, 0.2609], ["Si", 0.7514, 0.2486, 0.2609], ["Si", 0.4986, 0.5014, 0.2609], ["Si", 0.7514, 0.7486, 0.2609], ["Ge", 0.1236, 0.3736, 0.2176], ["Si", 0.3764, 0.1264, 0.2176], ["Ge", 0.1236, 0.8736, 0.2176], ["Si", 0.3764, 0.6264, 0.2176], ["Ge", 0.6236, 0.3736, 0.2176], ["Si", 0.8764, 0.1264, 0.2176], ["Ge", 0.6236, 0.8736, 0.2176], ["Si", 0.8764, 0.6264, 0.2176], ["Si", 0.9986, 0.2486, 0.1733], ["Ge", 0.2514, 0.0014, 0.1733], ["Si", 0.9986, 0.7486, 0.1733], ["Ge", 0.2514, 0.5014, 0.1733], ["Si", 0.4986, 0.2486, 0.1733], ["Ge", 0.7514, 0.0014, 0.1733], ["Si", 0.4986, 0.7486, 0.1733], ["Ge", 0.7514, 0.5014, 0.1733], ["Si", 0.1236, 0.1264, 0.13], ["Si", 0.3764, 0.3736, 0.13], ["Si", 0.1236, 0.6264, 0.13], ["Si", 0.3764, 0.8736, 0.13], ["Si", 0.6236, 0.1264, 0.13], ["Si", 0.8764, 0.3736, 0.13], ["Si", 0.6236, 0.6264, 0.13], ["Si", 0.8764, 0.8736, 0.13], ["Si", 0.0018, 0.998, 0.0881], ["Si", 0.2475, 0.2533, 0.0893], ["Si", 0.998, 0.5031, 0.0864], ["Si", 0.2538, 0.7427, 0.0863], ["Si", 0.5048, 0.9954, 0.0903], ["Si", 0.7513, 0.2499, 0.0862], ["Si", 0.5026, 0.4958, 0.0845], ["Si", 0.7545, 0.7473, 0.0889], ["Ge", 0.1261, 0.3791, 0.0433], ["Si", 0.3766, 0.1209, 0.053], ["Ge", 0.1187, 0.8601, 0.0445], ["Si", 0.3842, 0.6292, 0.0403], ["Ge", 0.6235, 0.3624, 0.037], ["Si", 0.8729, 0.1185, 0.0461], ["Ge", 0.6402, 0.8838, 0.0475], ["Si", 0.8759, 0.6301, 0.0429], ["Si", 0.0179, 0.2241, 0.0065], ["Ge", 0.2284, 0.0215, 0.0099], ["Si", 0.9786, 0.7656, 0.9968], ["Ge", 0.2949, 0.4616, 0.9978], ["Si", 0.4775, 0.2281, 0.0012], ["Ge", 0.7699, 0.989, 0.9946], ["Si", 0.526, 0.7558, 0.0037], ["Ge", 0.7224, 0.5362, 0.9983], ["O", 0.2098, 0.5076, 0.7579], ["N", 0.2782, 0.0749, 0.6268], ["O", 0.6487, 0.0763, 0.5754], ["O", 0.0315, 0.1692, 0.6205], ["Si", 0.158, 0.3766, 0.7762], ["O", 0.6263, 0.4961, 0.6511], ["Sm", 0.6492, 0.5753, 0.5186], ["O", 0.9808, 0.285, 0.9605], ["O", 0.2957, 0.0087, 0.9561], ["O", 0.2594, 0.6861, 0.8899], ["O", 0.5423, 0.5006, 0.8123], ["O", 0.9884, 0.627, 0.6547], ["Si", 0.9727, 0.8069, 0.7909], ["Si", 0.209, 0.8774, 0.5343], ["N", 0.4008, 0.6518, 0.7652], ["Sm", 0.2657, 0.2022, 0.6841], ["O", 0.8848, 0.0999, 0.5376], ["Si", 0.4605, 0.785, 0.7534], ["O", 0.5144, 0.1077, 0.9677], ["N", 0.8135, 0.7957, 0.788], ["O", 0.0168, 0.879, 0.8343], ["N", 0.7393, 0.2722, 0.9324], ["O", 0.2319, 0.4804, 0.9439], ["O", 0.4179, 0.237, 0.5596], ["Si", 0.7176, 0.1625, 0.8012], ["O", 0.8127, 0.0368, 0.6386], ["O", 0.3731, 0.8907, 0.4465], ["Si", 0.2436, 0.5425, 0.8968], ["N", 0.9785, 0.8783, 0.6552], ["O", 0.7166, 0.2003, 0.4769], ["Si", 0.0667, 0.0022, 0.7376], ["Sm", 0.5722, 0.3491, 0.6058], ["O", 0.1008, 0.0899, 0.7769], ["O", 0.0873, 0.2513, 0.5172], ["Sm", 0.9624, 0.7263, 0.5095], ["Si", 0.4378, 0.9857, 0.9491], ["N", 0.0254, 0.4083, 0.8067], ["N", 0.7941, 0.5466, 0.8089], ["O", 0.2448, 0.0283, 0.8559], ["O", 0.4177, 0.4022, 0.7485], ["O", 0.884, 0.8722, 0.9857], ["O", 0.0122, 0.6607, 0.8012], ["O", 0.4408, 0.1175, 0.8218], ["O", 0.4787, 0.8541, 0.9672], ["O", 0.1059, 0.2714, 0.8756], ["Si", 0.7674, 0.7351, 0.5803], ["Sm", 0.5141, 0.2704, 0.4999], ["O", 0.0021, 0.371, 0.5836], ["O", 0.8255, 0.8562, 0.5564], ["Sm", 0.9163, 0.2709, 0.7405], ["N", 0.1295, 0.1342, 0.9897], ["O", 0.956, 0.3593, 0.6668], ["O", 0.525, 0.0489, 0.4826], ["O", 0.466, 0.9913, 0.8982], ["Si", 0.3538, 0.4563, 0.6469], ["O", 0.9468, 0.5019, 0.7384], ["Si", 0.7603, 0.4137, 0.9107], ["O", 0.247, 0.2918, 0.8018], ["O", 0.7768, 0.9318, 0.7106], ["O", 0.6118, 0.6514, 0.9833], ["N", 0.7705, 0.728, 0.6325], ["Sm", 0.5602, 0.987, 0.6984], ["Sm", 0.2242, 0.2477, 0.9348], ["O", 0.7437, 0.7027, 0.4748], ["O", 0.1937, 0.8007, 0.487], ["Sm", 0.7343, 0.0035, 0.5117], ["Sm", 0.5635, 0.2906, 0.7191], ["Si", 0.1381, 0.1276, 0.4964], ["Si", 0.7189, 0.1339, 0.617], ["Si", 0.0309, 0.3921, 0.8617], ["O", 0.4698, 0.8862, 0.6396], ["O", 0.0451, 0.074, 0.4616], ["O", 0.8373, 0.7113, 0.7083], ["Si", 0.902, 0.7448, 0.6605], ["O", 0.6505, 0.3793, 0.5384], ["N", 0.3296, 0.5608, 0.6852], ["N", 0.1784, 0.0308, 0.5346], ["O", 0.8668, 0.1672, 0.8], ["O", 0.9595, 0.078, 0.7083], ["Si", 0.3785, 0.0813, 0.8663], ["N", 0.6011, 0.7881, 0.7296], ["O", 0.6677, 0.3104, 0.8066], ["O", 0.1224, 0.3142, 0.7302], ["N", 0.3777, 0.3267, 0.9806], ["O", 0.3346, 0.8517, 0.5578], ["N", 0.8628, 0.3836, 0.4563], ["Si", 0.3536, 0.5332, 0.7386], ["Si", 0.9397, 0.5342, 0.7883], ["Si", 0.8908, 0.2483, 0.9211], ["O", 0.0262, 0.5642, 0.4753], ["O", 0.7497, 0.3579, 0.7195], ["O", 0.4369, 0.8597, 0.798], ["Sm", 0.4274, 0.3317, 0.8276], ["O", 0.19, 0.0203, 0.7094], ["O", 0.4206, 0.1274, 0.7229], ["Sm", 0.2618, 0.8921, 0.6605], ["O", 0.8528, 0.7108, 0.87], ["O", 0.4229, 0.5133, 0.606], ["N", 0.0371, 0.8602, 0.7477], ["O", 0.2593, 0.1734, 0.4692], ["Sm", 0.4304, 0.0199, 0.5827], ["O", 0.7776, 0.517, 0.9466], ["O", 0.8335, 0.6233, 0.5534], ["O", 0.5063, 0.4957, 0.4781], ["O", 0.6795, 0.0889, 0.8422], ["O", 0.6618, 0.4488, 0.8754], ["O", 0.6077, 0.1592, 0.6507], ["N", 0.7936, 0.2657, 0.6074], ["Sm", 0.1102, 0.5026, 0.6888], ["Sm", 0.9886, 0.9881, 0.5856], ["Sm", 0.0415, 0.73, 0.8857], ["N", 0.8783, 0.8868, 0.4552], ["Sm", 0.0335, 0.0857, 0.8431], ["O", 0.627, 0.7199, 0.8425], ["Si", 0.7516, 0.8012, 0.7384], ["O", 0.3831, 0.8768, 0.7207], ["O", 0.6613, 0.1283, 0.7552], ["O", 0.4296, 0.3327, 0.6612], ["Si", 0.7648, 0.7002, 0.8299], ["Sm", 0.8777, 0.3031, 0.5312], ["O", 0.6199, 0.7164, 0.5693], ["N", 0.8976, 0.3738, 0.8871], ["O", 0.089, 0.818, 0.5576], ["O", 0.3736, 0.356, 0.4413], ["Si", 0.9429, 0.2909, 0.6215], ["Si", 0.676, 0.4547, 0.8237], ["Sm", 0.3176, 0.0187, 0.7764], ["Sm", 0.1971, 0.2479, 0.5803], ["Sm", 0.5444, 0.682, 0.6378], ["Si", 0.8854, 0.9783, 0.6791], ["O", 0.3794, 0.2098, 0.8916], ["O", 0.1022, 0.5167, 0.8784], ["O", 0.0441, 0.7159, 0.9558], ["O", 0.2211, 0.387, 0.6374], ["Sm", 0.8061, 0.5087, 0.6792], ["O", 0.3453, 0.478, 0.8684], ["Sm", 0.6831, 0.0872, 0.9091], ["Sm", 0.4385, 0.671, 0.8378], ["O", 0.9043, 0.1116, 0.9027]]}, "definitions": "The barrier for holes is the channel's valence edge less the insulator's, and that for electrons is the insulator's conduction edge less the channel's. By our own rule, the glass's valence edge passes over one filled level for every 20 anions, which in oxides usually puts it 0.2 to 0.7 eV under the highest, and with nitrogen can put it further. Its conduction edge passes over up to as many empty levels that are spread over fewer than ten atoms.", "run_times": ["r²SCAN and HSE06 on the channel's crystal in our DFT code (8 atoms): 120 s on 16 vCPUs (Intel Xeon).", "melt, quench and vibrations of the glass with PET-MAD, 6 runs (109 atoms): 1,698 to 2,359 s each on 4 vCPUs (AMD EPYC).", "r²SCAN relaxation of the glass in our DFT code, 6 runs (109 atoms): 157 to 579 s each on 16 vCPUs (AMD EPYC, Intel Xeon).", "levels of the glass in our DFT code, once with HSE06 and twice with dielectric-dependent PBE0, 6 runs (109 atoms): 177 to 545 s each on 16 vCPUs (AMD EPYC, Intel Xeon).", "melt and quench of the insulator on the channel with PET-MAD, 10 runs (227 atoms): 694 to 3,083 s each on 16 vCPUs (AMD EPYC, Intel Xeon).", "r²SCAN relaxation of the stack in our DFT code, 10 runs (227 atoms): 159 to 442 s each on 16 vCPUs (AMD EPYC, Intel Xeon)."]}